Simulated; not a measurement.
{"formula": "Ru2SbAs3", "space_group": "Pm", "property": "relaxed structure and formation energy", "method": {"name": "r²SCAN", "program": "dft", "known_error": "On compounds other than oxides and halides in our tests, it missed measured formation enthalpies by 0.06 eV per atom and volumes by 1.6% on average. Its competing phases and elements may have used any of our builds. Put on one zero, their energies agreed within 0.13 meV per atom in nine of ten, but about one magnetic run in fifty ended in another state."}, "notes": ["A learned potential took the relaxation's first steps, and DFT finished it. No distortion of lower symmetry was looked for, except any that an order of spins or orbitals brings, so the crystal may be unstable against one.", "The values with spin–orbit coupling rest on a further run, with no atom moved. All the others leave it out.", "The hull is built from a list of measured and predicted phases of these elements, in the same method. Most of those were relaxed by a learned potential and then loosely by DFT, which in a few left the potential's cell as it was.", "In our tests the cohesive energies of 22 transition metals missed by 0.4 eV per atom on average, and a compound carries its elements' errors in proportion.", "A label such as Ru1 counts that element's sites, in the structure's order.", "Our list of phases has no other structure of this formula, so none was compared."], "caution": "Some of these results are doubtful; see the notes after them.", "structure": {"cell": {"a": 5.574, "b": 3.062, "c": 6.343, "beta": 91.31}, "sites": [["Ru", "1a", 0, 0, 0], ["Ru", "1b", 0.4808, 0.5, 0.5174], ["Sb", "1a", 0.8241, 0, 0.3741], ["As", "1a", 0.1773, 0, 0.6515], ["As", "1b", 0.3205, 0.5, 0.1421], ["As", "1b", 0.6666, 0.5, 0.8766]], "relaxed_in": "r²SCAN", "before_relaxation": {"source": "a calculated one from the Open Quantum Materials Database", "space_group": "Pm", "cell": {"a": 5.621, "b": 3.067, "c": 6.362, "beta": 91.38}, "sites": [["Ru", "1a", 0, 0, 0], ["Ru", "1b", 0.4811, 0.5, 0.5167], ["Sb", "1a", 0.8247, 0, 0.373], ["As", "1a", 0.178, 0, 0.6533], ["As", "1b", 0.3207, 0.5, 0.1438], ["As", "1b", 0.6664, 0.5, 0.8758]]}}, "values": {"formation_energy_eV_per_atom": -0.369, "energy_above_hull_meV_per_atom": 41, "cohesive_energy_eV_per_atom": 4.33, "band_gap_eV": 0.32, "gap_is_direct": false, "least_direct_gap_eV": 0.72, "density_g_per_cm3": 8.42, "volume_Å3_per_atom": 18.04, "magnetic_order": "none", "formation_energy_with_spin_orbit_eV_per_atom": -0.369, "band_gap_with_spin_orbit_eV": 0.33, "least_direct_gap_with_spin_orbit_eV": 0.69, "dimensions_of_bonding": 3, "is_polar": true, "nearest_neighbours_Å": {"Ru–As": 2.44, "Ru–Sb": 2.59}, "neighbours": {"Ru1": "5 As (1 at 2.44, 2 at 2.51 and 2 at 2.52 Å), 1 Sb at 2.59 Å and 2 Ru at 3.06 Å", "Ru2": "4 As (2 at 2.45, 1 at 2.48 and 1 at 2.52 Å), 2 Sb at 2.63 Å and 2 Ru at 3.06 Å", "Sb": "3 Ru (1 at 2.59 and 2 at 2.63 Å), 1 As at 2.61 Å and 2 Sb at 3.06 Å", "As1": "3 Ru (1 at 2.44 and 2 at 2.45 Å) and 1 Sb at 2.61 Å", "As2": "3 Ru (2 at 2.51 and 1 at 2.52 Å) and 1 As at 2.59 Å", "As3": "3 Ru (1 at 2.48 and 2 at 2.52 Å) and 1 As at 2.59 Å"}, "lowest_mixture_of_other_formulas": [{"formula": "RuAs2", "space_group": "Pnnm", "share_of_atoms": 0.75, "formation_energy_eV_per_atom": -0.451, "structure_is_from": "the Materials Project"}, {"formula": "RuSb2", "space_group": "Pnnm", "share_of_atoms": 0.25, "formation_energy_eV_per_atom": -0.286, "structure_is_from": "the Materials Project"}], "energy_above_that_mixture_meV_per_atom": 41}, "notes_on_the_results": {"notes": ["With a gap as narrow as this crystal's, r²SCAN can put the wrong valley lowest, as it does in Ge.", "Through its 5 As, Ru1 shares edges with 2 Ru, and corners with 6 Ru (Ru–As–Ru 125 to 128°). Through its 4 As, Ru2 shares corners with 8 Ru (Ru–As–Ru 77 to 128°). That count leaves out Sb.", "The formation energy is relative to hcp Ru, rhombohedral Sb and black As (not its usual form).", "No moments survive from a start with parallel spins.", "The band gap is indirect, from the zone-boundary point k = (0.5, 0.5, −0.5) to a point near k = (0, 0.25, 0). The least direct gap lies at a point near k = (0.04, 0.25, −0.3). Here k is in the reciprocal axes of the conventional cell.", "In r²SCAN, a gap as narrow as this crystal's is often half the real one, or less."]}, "run_times": {"relaxation_and_ground_state": ["The learned potential PET-MAD, first guess at the structure, which DFT may not use (6 atoms): 13 s on 4 vCPUs (Intel Xeon).", "r²SCAN single point, 4 runs (6 atoms): from 7 s (96 k-points) to 24 s (384 k-points) on 4 vCPUs (AMD EPYC), summing to 56 s.", "r²SCAN relaxation (6 atoms, 168 k-points, 7 steps): 20 s on 4 vCPUs (AMD EPYC).", "r²SCAN single point with band energies (6 atoms, 210 k-points, bands at 305 k-points): 12 s on 16 vCPUs (AMD EPYC).", "r²SCAN single point with band energies, 2 runs (6 atoms, 210 k-points): 10 s (bands at 15 k-points) and 13 s (bands at 39 k-points) on 4 vCPUs (AMD EPYC).", "r²SCAN+SOC single point with band energies (6 atoms, 96 k-points, bands at 15 k-points): 19 s on 4 vCPUs (AMD EPYC).", "Together these used 12 vCPU-minutes."]}}